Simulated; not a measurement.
{"formula": "Pt12Ga3Sb", "space_group": "P4/mmm", "property": "electric field gradients and quadrupole couplings", "method": {"name": "r²SCAN", "program": "dft", "known_error": "These runs use's own PAW data, which differ from the ground state's."}, "notes": ["The gradients are for atoms at rest. Vzz is the tensor's principal value of largest size. A coupling is the size of eQVzz/h, for the isotope's tabulated quadrupole moment Q (Stone, IAEA, INDC(NDS)-0833, 2021). A site's number counts its element's sites in the structure's order.", "Spin–orbit coupling is left out, which can move the gradients at and beside Pt and Sb. In our tests it moved some heavy elements' by next to nothing, and Bi's in Bi₂Se₃ by over half."], "caution": "Some of these results are doubtful; see the notes after them.", "values": {"sites": {"Pt1": {"Vzz_1e21_V_per_m2": -12.6, "asymmetry": 0.0, "Vzz_axis": "along c"}, "Pt2": {"Vzz_1e21_V_per_m2": -22.2, "asymmetry": 0.0, "Vzz_axis": "along c"}, "Pt3": {"Vzz_1e21_V_per_m2": -13.0, "asymmetry": 0.0, "Vzz_axis": "along c"}, "Pt4": {"Vzz_1e21_V_per_m2": -13.2, "asymmetry": 0.01, "Vzz_axis": "at right angles to c"}, "Pt5": {"Vzz_1e21_V_per_m2": -16.8, "asymmetry": 0.03, "Vzz_axis": "at right angles to c"}, "Ga1": {"Vzz_1e21_V_per_m2": -0.3, "asymmetry": 0.0, "isotope": "69Ga", "quadrupole_coupling_size_MHz": 1.23, "highest_NQR_line_MHz": 0.613}, "Ga2": {"Vzz_1e21_V_per_m2": -0.22, "asymmetry": 0.0, "isotope": "69Ga", "quadrupole_coupling_size_MHz": 0.905, "highest_NQR_line_MHz": 0.453}, "Sb": {"Vzz_1e21_V_per_m2": 5.21, "asymmetry": 0.0, "isotope": "121Sb", "quadrupole_coupling_size_MHz": 68.5, "highest_NQR_line_MHz": 20.5}}}, "structure": {"cell": {"a": 3.942, "c": 15.794}, "sites": [["Pt", "1a", 0, 0, 0], ["Pt", "1b", 0, 0, 0.5], ["Pt", "2g", 0, 0, 0.246], ["Pt", "4i", 0, 0.5, 0.1224], ["Pt", "4i", 0, 0.5, 0.3678], ["Ga", "1c", 0.5, 0.5, 0], ["Ga", "2h", 0.5, 0.5, 0.2402], ["Sb", "1d", 0.5, 0.5, 0.5]], "relaxed_in": "r²SCAN", "starting_structure": "a calculated one from the Alexandria database"}, "ground_state": {"method": "r²SCAN", "program": "dft", "energy_above_hull_meV_per_atom": 23, "magnetic_order": "none"}, "notes_on_the_results": {"notes": ["By Löwdin's projections in the DFT code, Pt2's d orbitals hold 9.10 electrons, and dxy + dx²−y² − (dxz + dyz)/2 − dz² is −0.02, with z along the axis of Vzz; Pt4's d orbitals hold 8.96 electrons, and dxy + dx²−y² − (dxz + dyz)/2 − dz² is +0.06, with z along the axis of Vzz; Pt5's d orbitals hold 9.03 electrons, and dxy + dx²−y² − (dxz + dyz)/2 − dz² is +0.03, with z along the axis of Vzz. These counts move charge from anions to cations, so they compare only between sites with like neighbours, and to about 0.03 electron. A positive imbalance makes Vzz more positive, but uneven p orbitals, which aren't counted, often outweigh it.", "The gradient at Pt1, Pt2, Pt3, Pt4 and Pt5 is what is left of large parts that cancel.", "At Ga1, Ga2 and Sb, a coarser mesh of k-points may change the gradient by up to a quarter, or by 0.04 × 10²¹ V/m² where it is small.", "We haven't compared a gradient at Pt1, Pt2, Pt3, Pt4 and Pt5 with measurement, so the known error doesn't cover it."]}, "run_times": {"this_property": ["r²SCAN single point with electric field gradients (16 atoms, 768 k-points): 86 s on 4 vCPUs (Intel Xeon).", "r²SCAN single point with electric field gradients on a coarser k-mesh as a check (16 atoms, 392 k-points): 37 s on 4 vCPUs (Intel Xeon).", "r²SCAN single point (16 atoms, 864 k-points): 30 s on 16 vCPUs (AMD EPYC).", "Together these used 16 vCPU-minutes."]}}